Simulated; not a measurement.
{"formula": "Sr2Zn4Ge3Bi", "space_group": "P-4m2", "property": "optical response and colour of a metal", "method": {"name": "r²SCAN", "program": "dft", "known_error": "In our tests on 21 metals, its reflectance near 633 nm missed the measured one by 4 percentage points in the median, but by 19 to 28 in copper, TiN and AuAl₂, and in an earlier test by 38 in VN."}, "notes": ["The spectrum is that of independent particles, without local fields or spin–orbit coupling. The free electrons' damping isn't calculated, but taken as 0.1 eV. The transitions between bands are smeared by 0.1 eV, and their lifetimes, which would smooth peaks and dips, are left out.", "A reflectance is a flat surface's at normal incidence, and the colour is that of its mirror reflection in daylight. They and ε are means over polarisations. The film is free-standing and has that mean ε, and the sunlight is AM1.5G. The sphere is far smaller than the wavelength, and a value for a range is a mean over photon energy.", "The lowest plasmon is taken as the first energy at which ε₁ rises through zero with an ε₂ under 2, or under 5 if that zero is sharp. The strongest peak of energy loss can lie far higher. Over 8 eV ε₁ often grazes zero, so the plasmon can be many eV wide, and another zero could have counted. Its energy hasn't been tested against measurement."], "structure": {"cell": {"a": 4.549, "c": 10.653}, "sites": [["Sr", "2g", 0, 0.5, 0.2352], ["Zn", "1a", 0, 0, 0], ["Zn", "1b", 0.5, 0.5, 0], ["Zn", "2g", 0, 0.5, 0.6462], ["Ge", "1c", 0.5, 0.5, 0.5], ["Ge", "2g", 0, 0.5, 0.8751], ["Bi", "1d", 0, 0, 0.5]], "relaxed_in": "r²SCAN", "starting_structure": "a calculated one from the Alexandria database"}, "values": {"unscreened_plasma_energy_of_free_electrons_eV": 5.0, "least_unscreened_plasma_energy_over_polarisations_eV": 1.08, "polarisation_of_plasmon_and_onset": "across c", "lowest_plasmon_eV": 12.86, "interband_onset_eV": null, "reflectance_percent": {"450 nm": 57, "550 nm": 51, "633 nm": 51, "650 nm": 50}, "permittivity_at_633_nm": {"ε1": 11, "ε2": 22}, "interband_ε2": {"0.5 eV": 20, "0.75 eV": 12, "1 eV": 11, "1.25 eV": 12, "1.5 eV": 12, "2 eV": 22, "3 eV": 20, "5 eV": 6.2}, "colour_CIELAB": {"L*": 77, "a*": 0, "b*": -4, "C*": 4}, "sunlight_absorbed_by_an_opaque_piece_percent": 43, "daylight_through_a_10_nm_film_percent": 19, "width_of_hyperbolic_range_eV": 0.79, "absorption_of_a_small_sphere_in_water_um2_per_um3": {"400 to 700 nm": 11, "700 to 1350 nm": 6.1}, "mean_interband_ε2_from_800_to_2500_nm": 12}, "ground_state": {"method": "r²SCAN", "program": "dft", "energy_above_hull_meV_per_atom": 70, "magnetic_order": "none"}, "notes_on_the_results": {"notes": ["The free electrons' plasma energy is 5.00 eV (6.1 across c and 1.1 along c). The plasmon is given for light polarised across c, where the crystal conducts best. That polarisation's ε₁ first rises through zero at 1.58 eV, but with an ε₂ of 14 that is too damped to count as a plasmon. The lowest zero that is sharp, or has little loss, is the plasmon at 12.86 eV.", "Up to 8 eV, the mean ε₂ of the transitions between bands has a local peak of 26 at 2.5 eV. For light polarised across c, the ε₂ of the transitions between bands is already over 1 at 0.3 eV, the lowest energy that is looked at, so no onset is given. A clear window, in which it stays under 1 just above the plasmon, is looked for only where the plasmon lies under 5 eV.", "At 633 nm, depending on the polarisation, it reflects 48% across c and 56% along c, a contrast of 7 points by the unrounded values.", "The absorption of a small sphere of it in water has no strong, clear peak between 0.5 and 5 eV, but rises to 75 μm² per μm³ by 5 eV. The sphere's plasmon needs ε₁ near −3.5 and a small ε₂.", "From 0.34 eV to 1.13 eV the crystal is hyperbolic: ε₁ is negative for one polarisation and positive for another, and in both larger in size than ε₂. The loss matters least at 0.64 eV, where ε is −84 + 27i across c and 22 + 12i along c. Its lower end is set by the positive ε₁, and just beyond it ε is 16 + 16i along c. Its upper end is set by the negative ε₁, and just beyond it ε is −14 + 15i across c."]}, "run_times": {"this_property": ["r²SCAN single point with independent-particle optics (10 atoms, 256 k-points, 128-point k-mesh for the optics, 137 bands, k·p interpolation between the k-points): 96 s on 4 vCPUs (AMD EPYC)."]}}